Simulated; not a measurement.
{"formula": "NiPt4CuGa2", "space_group": "P4/mmm", "property": "magnetic ground state among collinear orders", "method": {"name": "r²SCAN", "program": "dft", "known_error": "On metals of V to Ni other than oxides and halides in our tests, it told rightly whether a magnet has a net moment or is an antiferromagnet in 82 of 96, made strong magnets' net moments 14% too large on average, and gave moments to 13 of 22 that have no magnetic order. Its competing phases and elements may have used any of our builds. Put on one zero, their energies agreed within 0.13 meV per atom in nine of ten, but about one magnetic run in fifty ended in another state."}, "notes": ["The moments are spins alone, and a site's is that within a sphere whose radius is about 0.4 of its atom's shortest bond.", "The values with spin–orbit coupling rest on a further run, with no atom moved and the spins started along c. All the others leave it out.", "Plain r²SCAN's moments in the antiferromagnetic metals that we tested were about right where the measured ones are large, but 1 to 2 μB too high where those are about 2 μB or less. Plain r²SCAN also gives moments, small or large, to many metals that have no magnetic order."], "caution": "Some of these results are doubtful; see the notes after them.", "values": {"magnetic_order": "antiferromagnetic", "kind_of_order_is_decided_in_this_method": true, "net_moment_μB_per_formula_unit": 0.0, "site_moments_μB": {"Ni": [0.78, -0.78], "Pt": [0.04, -0.04]}, "with_spin_orbit": {"sizes_of_spin_moments_μB": {"Ni": 0.74}}, "without_it_on_the_same_k_points": {"sizes_of_spin_moments_μB": {"Ni": 0.78}}, "list_of_orders": [{"order": "the ground state's order (spins opposed in none of the Ni–Ni pairs at 4.44 Å and all at 5.64 Å)", "energy_meV_per_magnetic_atom": -18.4}, {"order": "parallel spins", "energy_meV_per_magnetic_atom": 0}, {"order": "spins opposed in half of the Ni–Ni pairs at 4.44 Å and all at 5.64 Å", "energy_meV_per_magnetic_atom": 2.1}, {"order": "spins opposed in half of the Ni–Ni pairs at 4.44 Å and none at 5.64 Å", "energy_meV_per_magnetic_atom": 8.4}, {"order": "spins opposed in all of the Ni–Ni pairs at 4.44 Å and all at 5.64 Å (0.6 μB on Ni)", "energy_meV_per_magnetic_atom": 21}]}, "structure": {"cell": {"a": 4.44, "c": 5.635}, "sites": [["Ni", "1a", 0, 0, 0], ["Pt", "4i", 0, 0.5, 0.2472], ["Cu", "1d", 0.5, 0.5, 0.5], ["Ga", "1b", 0, 0, 0.5], ["Ga", "1c", 0.5, 0.5, 0]], "relaxed_in": "r²SCAN", "starting_structure": "a calculated one from the Open Quantum Materials Database"}, "ground_state": {"method": "r²SCAN", "program": "dft", "energy_above_hull_meV_per_atom": 46}, "notes_on_the_results": {"notes": ["By their coarse meshes of k-points, the list's energies can be several meV off.", "Spins are parallel out to 4.44 Å, and opposed in all of the Ni–Ni pairs at 5.64 Å and in none at 6.28 Å. The spins form alternating (001) layers, 5.6 Å apart.", "This is the lowest state found from seven collinear starts. The list's distances and energies, per Ni, are from rougher runs with fewer k-points, on the structure relaxed from parallel spins. With the full k-points, and relaxed only where that promised a gain, this state lies 15.9 meV per Ni below parallel spins. Relaxing this order promised next to no gain, so its structure is the one to which the parallel start relaxed. The list leaves out further states, from +37 up."]}}